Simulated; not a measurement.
{"formula": "K2Na4Be2O5", "space_group": "P4_2/mnm", "property": "point defect", "of": {"defect": "Ba on K's site"}, "method": {"name": "HSE06 supercell at one k-point, with the atoms held where r²SCAN left them after a search in PBEsol, and corrected for its size", "program": "VASP 6.6.1, with our DFT code for the band gap and the permittivities, and pydefect 0.10.1 for the correction"}, "notes": ["Charges from +1 to −1 were calculated, in a supercell of 104 atoms whose images lie 11.8 Å apart. There, at one mean-value k-point, away from Γ, VASP relaxed ten defect structures with PBEsol, and then, with r²SCAN, the best at each charge that the defect held. A relaxation stops, often at its first step in the second functional, once it is predicted to gain under 4 meV more in the first or 8 meV in the second, and that gain is counted. One that runs out of steps may have up to 50 meV left. The size correction (after Kumagai and Oba) uses a static permittivity of 6.4 to 7.3 by axis.", "Only the nearest neighbours are listed, so longer bonds may be left out.", "The remaining notes are on the crystal's structure and ground state.", "The gap in r²SCAN is typically 20 to 30% too narrow, by our tests."], "caution": "Some of these results are doubtful; see the notes after them.", "values": {"host_band_gap_eV": 4.14, "stable_charges": [1, 0], "further_charges_may_be_stable": true, "transition_levels": [{"charges": "+1/0", "above_valence_band_eV": 4.0, "below_conduction_band_eV": 0.14, "kind": "shallow donor"}]}, "structure": {"cell": {"a": 5.923, "c": 9.948}, "sites": [["K", "4f", 0.32, 0.32, 0], ["Na", "4d", 0, 0.5, 0.25], ["Na", "4e", 0, 0, 0.2256], ["Be", "4g", 0.1873, 0.8127, 0], ["O", "2a", 0, 0, 0], ["O", "8j", 0.2257, 0.2257, 0.3619]], "relaxed_in": "r²SCAN", "starting_structure": "a calculated one from the Materials Project"}, "ground_state": {"method": "r²SCAN", "program": "our DFT code", "energy_above_hull_meV_per_atom": 0, "magnetic_order": "none"}, "notes_on_the_results": {"notes": ["VASP then ran HSE06 on two of the defect's structures and on the perfect cell, with the atoms held. Those are the states that were stable in r²SCAN or might become so, and the hybrid hasn't tested any other charge. The valence-band top is the perfect cell's highest level, moved by r²SCAN's step from its k-point to the true top, and the gap of 4.1 eV is HSE06's by our DFT code.", "As the Fermi level rises through the gap, the defect's charge goes from +1 to 0. (+1/0) is shallow: no deeper state of its electron was found, and a hydrogen-like model with a calculated band mass of 0.45 free-electron masses binds it by roughly 0.14 eV. No negative state was found to be stable in the gap.", "Counting from the valence-band top, the study from r²SCAN's energies, in the same gap, has (+1/0) shallow, about 0.14 eV from the conduction-band bottom by a hydrogen-like model.", "At a charge of +1, it has 5 O at 2.63 to 2.71 Å, 4 Be at 3.01 to 3.12 Å, 1 K at 3.17 Å and 2 Na at 3.18 Å, where K had 5 O at 2.68 to 2.78 Å, 1 K at 3.01 Å, 4 Be at 3.02 to 3.11 Å and 2 Na at 3.12 Å.", "In HSE06 some of the charge is in a band at a charge of 0, so that state is left out.", "At a charge of −1 the extra electrons spread widely from each of the search's usual starting structures that settled in PBEsol, whose conduction band lies too low. So four distorted starting structures were relaxed again at a k-point where that band lies 0.67 eV higher. None gave a settled structure with those electrons localised in the gap. A DX centre isn't ruled out.", "These further numbers aren't settled. A state at a charge of 0 isn't counted, since some of the charge is in a band. If it is counted, then by HSE06's own states, at +1 and 0, (+1/0) lies 0.02 eV inside the conduction band. The energy of so spread an electron depends on the cell. At its one k-point, the perfect crystal's lowest empty level lies 0.41 eV above the conduction-band bottom, and the electron gains up to 0.09 eV by exchange with itself.", "A shallow level's depth isn't the hybrid's own, since the model takes its mass and permittivity from the study in r²SCAN. HSE06 often makes so wide a gap too narrow, by a few tenths of an eV or, in the widest, by over 2 eV, so levels may lie further from one edge or both than is given, and one just inside the true gap may be missed."], "on_the_method": {"known_error": "Twenty donors' levels were 0.13 eV from measured ones on average, but the eight deeper than 0.1 eV were 0.3 off and the worst 1.2."}}, "run_times": {"this_property": ["Our DFT code, r²SCAN single point (26 atoms, 36 k-points): 16 s on 4 vCPUs (Intel Xeon).", "Our DFT code, HSE06 single point with band energies (26 atoms, 18 k-points, bands at 1 k-point): 33 s on 16 vCPUs (AMD EPYC).", "Our DFT code, r²SCAN single point with band energies (26 atoms, 75 k-points, bands at 4 k-points): 12 s on 4 vCPUs (Intel Xeon).", "Our DFT code, r²SCAN DFPT Γ-point phonons, permittivity and Born charges with their ground state (26 atoms, 36 k-points, further k-points of its own for the field's response): 37 s on 16 vCPUs (AMD EPYC).", "pydefect, finite-size charge corrections, 10 runs: 2 to 3 s each on 4 vCPUs (AMD EPYC), summing to 29 s.", "Its runs, timed or not, include those on the perfect crystal, and the semilocal search for the defect's structures."]}}